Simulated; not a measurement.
{"formula": "FeCo5", "space_group": "P-3m1", "property": "magnetocrystalline anisotropy and orbital moments", "method": {"name": "r²SCAN with spin–orbit coupling, in the projected form, by second variation, summed by tetrahedra", "program": "dft", "known_error": "On 20 ferromagnetic metals in our tests, given their measured structures and orders, it had the measured easy direction for 16 and the anisotropy constant within a factor of two for 10, but another order can reverse its sign. r²SCAN has no unique form for spins that can tilt. On 60 random magnets with small cells, in the DFT code but with smearing, older PAW data and coarser k-meshes, the spin–orbit part in its multicollinear form, which we trust less, differed from the projected form's by a median of 21%, and had the other sign for 6. In the projected form, second variation came within 10% of self-consistent runs for 56 of the 58 of those that had both."}, "notes": ["The anisotropy is for 0 K, and includes the dipolar energy. We haven't tested the orbital moments against measurements.", "An element's sites are numbered as they come in the structure.", "The remaining notes are on the crystal's structure and ground state.", "r²SCAN puts the magnetic metals Cr, Fe and Co too low in energy beside many of their compounds, so one that has been made can seem unstable, most of all where that element is among its competing phases.", "r²SCAN can give a metal moments that are too large, or that the real one lacks, and can choose the wrong order."], "caution": "Some of these results are doubtful; see the notes after them.", "structure": {"cell": {"a": 3.972, "c": 4.878}, "sites": [["Fe", "1a", 0, 0, 0], ["Co", "1b", 0, 0, 0.5], ["Co", "2d", "1/3", "2/3", 0.1655], ["Co", "2d", "1/3", "2/3", 0.6614]], "relaxed_in": "r²SCAN", "starting_structure": "a calculated one from the Alexandria database"}, "values": {"anisotropy_constant_MJ_per_m3": -0.0076, "anisotropy_energy_meV_per_magnetic_atom": -0.0005, "easy_plane_at_right_angles_to": "c", "direction_is_clear_of_the_k_point_error": false, "spin_magnetisation_T": 2.17, "orbital_moments_μB": {"spins along c": {"Fe": 0.052, "Co1": 0.07, "Co2": 0.068, "Co3": 0.074}, "spins along a": {"Fe": 0.052, "Co1": 0.068, "Co2": 0.067, "Co3": 0.077}}}, "ground_state": {"method": "r²SCAN", "program": "dft", "energy_above_hull_meV_per_atom": 9, "magnetic_order": "ferromagnetic"}, "notes_on_the_results": {"notes": ["Spin–orbit coupling is added to the collinear state by second variation. In r²SCAN the spin moments within atomic spheres are Fe 2.99, Co1 2.05, Co2 2.00, Co3 2.05 μB. The magnetic atoms are taken to be those of Fe, Co1, Co2 and Co3.", "The spins come out lying in the plane at right angles to c. Along c they cost 0.0005 meV per magnetic atom more, so K = −0.0076 MJ/m³, to within about 0.0226 from the k-points and how they are summed. K is too near its error, so which direction is easier isn't settled.", "In meV per magnetic atom, the energy along a less that along c is made of −0.0010 from spin–orbit coupling in second variation with smearing, +0.0006 from removing the smearing and −0.0001 from the dipolar fields between the atoms (without a sample's shape). Half the change in each element's spin–orbit energy is Fe +0.0019, Co −0.0028. That splits what two elements cause together equally between them, and would add up to the first part if second order were exact. The shares leave out what removing the smearing adds, so they are at best a rough guide to which element causes the anisotropy.", "Orbital moments are means over a site's atoms, projected on orthogonalised (Löwdin) atomic orbitals, in second variation, and positive where parallel to the atom's spin.", "The anisotropy field 2|K|/M would be 0.0088 T, but no field, magnetic hardness or energy product is given as a value, since K's sign isn't settled.", "The elements' parts nearly cancel, so second variation may be far off a self-consistent result.", "The dipolar part is summed over the spin density of the run without spin–orbit coupling. It leaves out each atom's field on itself, taking an atom to be all the points that lie nearest to it.", "In its projected form, r²SCAN sees the spin density only along the direction that is being tested, so a tilt of the spins away from that direction has no exchange field.", "The finest k-mesh has 6,400 points. The directions' energies are summed on it by tetrahedra, which have no smearing but converge more slowly with the k-mesh. The density, the spin and orbital moments and the elements' shares have a Gaussian smearing of 0.1 eV. The PAW data and the cutoff, of 561 eV, are the defaults of the DFT code."]}, "run_times": {"this_property": ["r²SCAN single point (6 atoms, 800 k-points, spin-polarised): 28 s on 4 vCPUs (Intel Xeon).", "NumPy and SciPy, dipolar sum over the spin density: 4 s on 4 vCPUs (Intel Xeon).", "r²SCAN single point with force-theorem magnetic anisotropy, continued from the converged state (6 atoms, 800 k-points, 6,400-point k-mesh for the non-self-consistent bands, spin-polarised): 4.9 min on 4 vCPUs (Intel Xeon).", "Together these used 22 vCPU-minutes."]}}